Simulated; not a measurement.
{"material": "amorphous Si₆₃Y₃₇ oxide", "family": "silicate glasses and oxynitrides", "design": {"base": "Si", "second": "Y", "second_percent": 37, "third": null, "third_percent": 0, "fourth": null, "fourth_percent": 0, "nitrogen": 0}, "nominal_atomic_percent": {"O": 64.48, "Si": 22.38, "Y": 13.14}, "method": "One cell of this glass, which learned potentials quenched from the melt and DFT then relaxed. One cell's values scatter about the glass's. Springs kept the hot anions from pairing. So fast a quench leaves more disorder than a real glass has, and the composition may really crystallise or unmix. VASP then calculated the cells in r²SCAN+rVV10 at one k-point, without spin. A cell counts as relaxed if no force is over 0.15 eV/Å. A learned potential proposes how the ions follow a strain or a field, and directions in which it slides are pinned. That can leave one cell's modulus a fifth too high. The moduli are Voigt's averages, an upper bound. Neighbours are counted within 1.32 times the cation's usual distance to its three nearest anions, and their means are over the cations. The mean bond length averages each kind of bond's median. The formation energy is from the elements' crystals and molecules, whose runs had their own cutoff and k-meshes, with no correction. The electrons' responses are plain r²SCAN's. The spectrum is of independent electrons on a finer mesh, with the empty bands raised by HSE06's shift. Tauc's line is fitted where α is 30,000 to 200,000 per cm, and no gap is given where it ends well below the cells' lowest transitions. The index is at 633 nm, from ε∞ in a finite field, with that spectrum's dispersion.", "check_against_measurements": {"summary": "Against measurements on dense films and bulk glasses of oxides and oxynitrides, this method's mean error, and its root-mean-square error in a change, were: density 1% low and 5% (45 cases); Young's modulus 18% low and 21% (29 cases); index 1% high and 3% (34 cases); dielectric constant κ 3% low and 37% (76 cases); Tauc gap 13% low and 23% (31 cases, and 1 with no value). Over amorphous materials of all sorts, they were 1% high and 2% for 50 bond lengths, and 1% high and 13% for 53 coordination numbers. No formation energy or thermal conductivity was compared.", "properties": {"density": {"bar": "met", "least_change_taken_as_resolved": "12%"}, "Young's modulus": {"bar": "missed, with an error in a change of 21% (23% among films), against a bar of 11% and 64% for predicting no change", "least_change_taken_as_resolved": "26%"}, "refractive index": {"bar": "missed, with an error in a change of 4.1% among films, against a bar of 3.5% and 19% for predicting no change", "least_change_taken_as_resolved": "7%"}, "dielectric constant κ": {"bar": "missed, with an error in a change of 37% (45% among films), against a bar of 15% and 90% for predicting no change", "least_change_taken_as_resolved": "57%"}, "Tauc gap": {"bar": "missed, with an error in a change of 23%, against a bar of 9% and 39% for predicting no change", "least_change_taken_as_resolved": "26%"}, "mean bond length": {"bar": "missed, with an error in a change of 2.7% among films, against a bar of 2% and 22% for predicting no change", "least_change_taken_as_resolved": "4%"}, "mean coordination number": {"bar": "missed, with an error in a change of 13% (15% among films), against a bar of 10% and 69% for predicting no change", "least_change_taken_as_resolved": "17%"}}}, "atoms_in_the_cell": {"O": 62, "Si": 22, "Y": 12}, "density_g_per_cm3": 3.36, "youngs_modulus_gpa": 72.572, "mean_coordination": 4.794, "mean_bond_length_angstrom": 1.94, "formation_energy_ev_per_atom": -3.276, "static_dielectric_constant": 7.976, "refractive_index": 1.662, "tauc_gap_ev": 6.297, "bulk_modulus_gpa": 58.182, "shear_modulus_gpa": 28.082, "electronic_dielectric_constant": 2.717, "hse06_gap_between_levels_at_gamma_ev": 5.692, "failures": [], "structure_from_the_learned_potential": {"cubic_cell_side_angstrom": 10.995, "positions_angstrom": {"O": [[0.061, 8.946, 8.203], [1.931, 10.452, 9.427], [1.176, 6.251, 7.952], [5.165, 1.13, 0.047], [6.555, 6.128, 2.448], [2.587, 2.565, 4.181], [6.228, 1.018, 7.244], [8.172, 8.037, 10.595], [4.257, 3.589, 10.91], [0.369, 0.981, 7.941], [8.985, 3.594, 10.648], [5.49, 3.059, 5.075], [10.533, 0.859, 1.885], [8.756, 3.169, 2.629], [1.872, 5.804, 10.643], [3.535, 4.712, 5.691], [8.895, 1.64, 7.342], [6.662, 3.074, 1.142], [4.365, 3.037, 7.542], [2.219, 7.994, 9.586], [0.812, 4.627, 5.916], [3.543, 0.261, 3.187], [6.649, 8.795, 3.21], [2.554, 9.061, 7.303], [1.314, 7.183, 5.378], [7.954, 7.192, 8.043], [4.559, 2.44, 2.347], [8.758, 9.401, 1.803], [0.891, 6.762, 2.539], [1.68, 10.284, 1.161], [7.69, 10.186, 7.229], [5.935, 4.896, 7.028], [0.66, 4.177, 1.535], [2.011, 2.745, 6.503], [2.854, 8.592, 2.745], [9.499, 5.96, 9.921], [0.232, 3.796, 9.238], [10.48, 2.391, 4.642], [7.897, 6.918, 4.623], [9.177, 6.856, 1.815], [5.227, 6.979, 4.556], [3.401, 0.543, 6.847], [3.326, 9.472, 4.969], [9.102, 4.326, 7.94], [10.698, 8.476, 0.308], [10.044, 6.593, 6.261], [3.668, 5.843, 8.747], [10.375, 4.976, 3.662], [1.086, 10.464, 3.862], [7.487, 0.455, 2.485], [0.649, 1.372, 10.664], [5.106, 9.579, 6.853], [6.92, 5.75, 10.117], [6.21, 9.836, 0.854], [7.889, 0.883, 5.029], [2.052, 4.899, 3.762], [2.543, 1.961, 8.995], [8.341, 3.882, 5.005], [7.694, 0.555, 10.441], [9.718, 9.27, 4.972], [2.1, 1.851, 1.644], [5.739, 10.23, 9.277]], "Si": [[2.191, 3.863, 5.164], [1.267, 0.894, 9.212], [9.253, 8.159, 0.832], [3.579, 9.96, 6.477], [0.982, 0.685, 1.178], [6.553, 7.188, 3.677], [3.092, 2.01, 7.439], [8.097, 6.771, 9.585], [6.12, 10.452, 7.738], [2.583, 9.983, 3.559], [1.579, 9.128, 8.577], [5.158, 2.567, 0.802], [9.563, 3.568, 4.003], [9.728, 4.392, 9.443], [7.209, 9.869, 2.14], [2.237, 6.386, 9.187], [0.634, 6.191, 6.426], [6.243, 10.943, 10.659], [4.899, 3.954, 6.221], [0.777, 5.164, 2.753], [7.765, 0.849, 6.632], [3.154, 1.793, 2.909]], "Y": [[1.803, 3.624, 10.843], [6.825, 2.299, 3.651], [10.641, 2.803, 7.05], [5.262, 4.643, 9.175], [10.045, 0.196, 3.98], [3.148, 6.992, 4.25], [10.016, 7.386, 3.954], [8.783, 1.745, 0.772], [1.65, 8.113, 0.865], [7.91, 5.095, 1.197], [9.365, 8.702, 7.035], [7.974, 5.521, 6.412]]}}, "structure_relaxed_by_dft": {"cubic_cell_side_angstrom": 10.977, "positions_angstrom": {"O": [[0.05, 8.903, 8.188], [1.904, 10.424, 9.417], [1.186, 6.224, 7.935], [5.145, 1.122, 0.053], [6.564, 6.098, 2.473], [2.587, 2.551, 4.176], [6.196, 1.024, 7.234], [8.18, 8.053, 10.576], [4.243, 3.585, 10.881], [0.35, 0.971, 7.913], [8.984, 3.594, 10.628], [5.473, 3.03, 5.082], [10.514, 0.854, 1.896], [8.747, 3.162, 2.615], [1.889, 5.773, 10.621], [3.526, 4.706, 5.676], [8.85, 1.673, 7.337], [6.659, 3.076, 1.112], [4.345, 3.03, 7.541], [2.208, 7.971, 9.57], [0.802, 4.617, 5.896], [3.55, 0.259, 3.173], [6.623, 8.777, 3.217], [2.55, 9.032, 7.293], [1.311, 7.166, 5.354], [7.931, 7.186, 8.034], [4.557, 2.451, 2.34], [8.725, 9.415, 1.81], [0.898, 6.748, 2.514], [1.707, 10.275, 1.174], [7.676, 10.186, 7.224], [5.929, 4.877, 7.026], [0.636, 4.158, 1.509], [2.001, 2.736, 6.491], [2.883, 8.558, 2.736], [9.51, 5.97, 9.903], [0.244, 3.788, 9.211], [10.47, 2.398, 4.631], [7.91, 6.931, 4.627], [9.171, 6.873, 1.818], [5.236, 6.95, 4.584], [3.388, 0.532, 6.839], [3.321, 9.452, 4.956], [9.092, 4.339, 7.923], [10.701, 8.516, 0.337], [10.026, 6.585, 6.253], [3.691, 5.857, 8.717], [10.353, 4.978, 3.644], [1.092, 10.429, 3.847], [7.419, 0.468, 2.476], [0.624, 1.359, 10.648], [5.104, 9.55, 6.829], [6.935, 5.748, 10.127], [6.173, 9.795, 0.854], [7.874, 0.884, 5.018], [2.042, 4.876, 3.739], [2.522, 1.944, 8.985], [8.324, 3.885, 4.996], [7.676, 0.532, 10.43], [9.705, 9.266, 4.974], [2.096, 1.855, 1.639], [5.708, 10.204, 9.26]], "Si": [[2.18, 3.85, 5.15], [1.239, 0.883, 9.194], [9.249, 8.182, 0.843], [3.573, 9.931, 6.465], [0.978, 0.683, 1.18], [6.555, 7.175, 3.693], [3.079, 1.998, 7.433], [8.098, 6.776, 9.579], [6.1, 10.433, 7.726], [2.593, 9.956, 3.538], [1.568, 9.101, 8.561], [5.152, 2.566, 0.792], [9.546, 3.57, 3.992], [9.727, 4.398, 9.424], [7.166, 9.859, 2.146], [2.249, 6.366, 9.166], [0.631, 6.178, 6.414], [6.216, 10.911, 10.645], [4.884, 3.94, 6.222], [0.77, 5.149, 2.725], [7.735, 0.865, 6.621], [3.157, 1.792, 2.899]], "Y": [[1.815, 3.601, 10.812], [6.804, 2.308, 3.639], [10.611, 2.806, 7.03], [5.282, 4.654, 9.178], [10.035, 0.193, 3.984], [3.16, 6.961, 4.246], [10.03, 7.387, 3.954], [8.774, 1.736, 0.758], [1.679, 8.101, 0.864], [7.931, 5.086, 1.214], [9.333, 8.689, 7.022], [7.945, 5.523, 6.398]]}}, "run_times": ["melt and quench on the learned potential PET-MAD-S 1.6 (with VASP's single points, to correct its pressure), 6 runs (96 to 104 atoms): 5,417 to 8,078 s each on 4 vCPUs (AMD EPYC).", "r²SCAN+rVV10 relaxation in VASP, 6 runs (96 to 104 atoms): 307 to 616 s each on 16 vCPUs (AMD EPYC, Intel Xeon).", "r²SCAN response to a field in VASP, 4 runs (96 to 104 atoms): 1,522 to 2,484 s each on 16 vCPUs (AMD EPYC).", "r²SCAN+rVV10 force constants in VASP, 4 runs (96 to 104 atoms): 418 to 834 s each on 16 vCPUs (AMD EPYC, Intel Xeon).", "r²SCAN+rVV10 elastic constants in VASP, 5 runs (96 to 104 atoms): 689 to 1,669 s each on 16 vCPUs (AMD EPYC, Intel Xeon).", "HSE06 levels in VASP, 4 runs (96 to 104 atoms): 216 to 337 s each on 16 vCPUs (AMD EPYC, Intel Xeon).", "r²SCAN optical spectrum in VASP, 4 runs (96 to 104 atoms): 516 to 811 s each on 16 vCPUs (AMD EPYC, Intel Xeon).", "r²SCAN+rVV10 elastic constants in VASP, with no result: 712 s on 16 vCPUs (AMD EPYC)."]}